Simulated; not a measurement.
{"formula": "CuPO3", "space_group": "R-3", "property": "relaxed structure and formation energy", "method": {"name": "r²SCAN", "program": "dft", "known_error": "On oxides and halides in our tests, it missed measured formation enthalpies by 0.07 eV per atom and volumes by 1% on average. Its competing phases and elements may have used any of our builds. Put on one zero, their energies agreed within 0.13 meV per atom in nine of ten, but about one magnetic run in fifty ended in another state."}, "notes": ["A learned potential took the relaxation's first steps, and DFT finished it. No distortion of lower symmetry was looked for, except any that an order of spins or orbitals brings, so the crystal may be unstable against one.", "The hull is built from a list of measured and predicted phases of these elements, in the same method. Most of those were relaxed by a learned potential and then loosely by DFT, which in a few left the potential's cell as it was.", "In our tests the cohesive energies of 22 transition metals missed by 0.4 eV per atom on average, and a compound carries its elements' errors in proportion.", "A label such as O1 counts that element's sites, in the structure's order.", "The formation energy is relative to fcc Cu, black P (measured enthalpies usually start from red P or else from white P, which lies higher) and O₂ molecules.", "r²SCAN binds monovalent Cu in oxides too weakly against divalent Cu and the metal, by about 0.1 eV for each Cu atom in our test against measurement. So it makes Cu₂O unstable against CuO and Cu, though the real one is stable.", "r²SCAN puts Cu's and Ag's filled d levels too high, so such a compound's gap is typically 0.8 to 1.5 eV too narrow, and can close."], "structure": {"cell": {"a": 16.677, "c": 5.736}, "sites": [["Cu", "18f", 0.0237, 0.4109, 0.0196], ["P", "18f", 0.0514, 0.8511, 0.9883], ["O", "18f", 0.0404, 0.8002, 0.7665], ["O", "18f", 0.0422, 0.1541, 0.9279], ["O", "18f", 0.0718, 0.5746, 0.8629]], "relaxed_in": "r²SCAN", "before_relaxation": {"source": "a calculated one from the Alexandria database", "space_group": "R-3", "cell": {"a": 16.961, "c": 5.831}, "sites": [["Cu", "18f", 0.022, 0.4095, 0.0207], ["P", "18f", 0.0462, 0.849, 0.9881], ["O", "18f", 0.0345, 0.7992, 0.7668], ["O", "18f", 0.0454, 0.1534, 0.9283], ["O", "18f", 0.0752, 0.5814, 0.8608]]}}, "values": {"formation_energy_eV_per_atom": -1.702, "energy_above_hull_meV_per_atom": 73, "cohesive_energy_eV_per_atom": 4.86, "band_gap_eV": 2.24, "gap_is_direct": false, "least_direct_gap_eV": 2.34, "density_g_per_cm3": 3.08, "volume_Å3_per_atom": 15.35, "magnetic_order": "none", "dimensions_of_bonding": 3, "is_polar": false, "nearest_neighbours_Å": {"P–O": 1.49, "Cu–O": 1.85}, "neighbours": {"Cu": "3 O (2 at 1.85 and 1 at 2.59 Å, the nearest two 166° apart) and 2 Cu at 2.76 Å [CuO₃, flat, with angles of 80, 88 and 166°]", "P": "4 O (2 at 1.49, 1 at 1.58 and 1 at 1.59 Å)", "O1": "1 P at 1.49 Å and 1 Cu at 1.85 Å (P–O–Cu 133°)", "O2": "2 P at 1.58 and 1.59 Å (142° apart)", "O3": "1 P at 1.49 Å and 2 Cu at 1.85 and 2.59 Å"}, "lowest_mixture_of_other_formulas": [{"formula": "CuP2O6", "space_group": "C2/c", "share_of_atoms": 0.9, "formation_energy_eV_per_atom": -1.973, "structure_is_from": "the Materials Project"}, {"formula": "Cu", "share_of_atoms": 0.1}], "energy_above_that_mixture_meV_per_atom": 73}, "notes_on_the_results": {"notes": ["Through its 3 O, Cu shares an edge with 1 Cu, and corners with 3 P. Through its 4 O, P shares corners with 3 Cu and 2 P (P–O–P 142°).", "No moments survive from a start with parallel spins.", "The band gap is indirect, from the zone-boundary point k = (0, 1, 0.5) to Γ. The least direct gap lies at Γ. Here k is in the reciprocal axes of the conventional cell."]}, "run_times": {"relaxation_and_ground_state": ["The learned potential PET-MAD, first guess at the structure, which DFT may not use (30 atoms): 10 s on 4 vCPUs (Intel Xeon).", "r²SCAN single point, 2 runs (30 atoms): 9 s (28 k-points, spin-polarised) and 13 s (112 k-points) on 16 vCPUs (AMD EPYC).", "r²SCAN relaxation (30 atoms, 28 k-points, 9 steps): 16 s on 16 vCPUs (AMD EPYC).", "r²SCAN single point with band energies, 3 runs (30 atoms, 28 k-points): from 10 s (bands at 25 k-points) to 13 s (bands at 33 k-points) on 16 vCPUs (AMD EPYC), summing to 33 s.", "Together these used 20 vCPU-minutes."]}}